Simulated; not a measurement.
{"formula": "PtZn2Ge", "space_group": "P6_3/mmc", "property": "band gap", "method": {"name": "HSE06, without phonons or spin–orbit coupling", "program": "dft", "known_error": "In our tests HSE06 closed several narrow gaps, of up to 0.3 eV, and an optical one of 0.75 eV. A zero can also be false where the real crystal has a lower symmetry."}, "values": {"band_gap_eV": 0.0, "band_gap_with_spin_orbit_eV": null}, "structure": {"cell": {"a": 4.293, "c": 7.954}, "sites": [["Pt", "2c", "1/3", "2/3", 0.25], ["Zn", "4f", "1/3", "2/3", 0.5776], ["Ge", "2b", 0, 0, 0.25]], "relaxed_in": "r²SCAN", "starting_structure": "a calculated one from the Alexandria database"}, "ground_state": {"method": "r²SCAN", "program": "dft", "energy_above_hull_meV_per_atom": 114, "band_gap_eV": 0.0, "band_gap_with_spin_orbit_eV": 0.0, "magnetic_order": "none"}, "notes_on_the_results": {"notes": ["HSE06 with spin–orbit coupling wasn't run, since so plain a metal would have no gap with it either."]}, "run_times": {"this_property": ["HSE06 single point with band energies (8 atoms, 196 k-points, bands at 4 k-points): 46 s on 16 vCPUs (Intel Xeon)."]}}